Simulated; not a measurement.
{"material": "amorphous SiO₂/largely crystalline HfO₂ with an oxide layer of 50% P and 50% W", "family": "dipole layers between amorphous silica and largely crystalline hafnia", "design": {"dopant": "W", "codopant": "P", "share": 50}, "added_cations_1e14_per_cm2": {"P": 3.63, "W": 3.63}, "method": "Learned potentials made this structure. NEP89 quenched the two films, and PET-MAD relaxed them, and then, with every mass set to 25 u, melted the middle of the stack at 5000 K, held it at 3200 K for 4.5 ps, cooled it to 1400 K in 9 ps and then to 100 K, and relaxed it. r²SCAN at 500 eV (PAW, Γ point, dipole correction) then relaxed it for up to 12 steps, towards 0.12 eV/Å. Atoms tagged 0 stayed where the potentials put them, and those tagged 2 moved as one body. The undoped stacks' and crystalline oxides' values were calculated beforehand in the DFT code, with the same PAW files. A threshold shift is the vacuum step of a blank, which is the same stack with a layer of HfO₂, less this stack's. In trials with P alone, no chain of bonds joined the silica to the hafnia in 3 of 16 cells. The shift of such a cell is that of two separate faces with the oxide between them, and not of a bonded gate stack.", "check_against_measurements": "This method missed its check: for six elements, differences between mean shifts were 0.32 V off, where 0.25 was allowed and predicting no change gives 0.44. That supports a large change's direction, and not its size. The other quantities are unchecked. No measured shift was compared for P. No measured shift was compared for W.", "limits": "There is no silicon channel, gate metal or fixed charge, and the layer was put at the interface by hand. The potentials have no explicit long-range electrostatics. PET-MAD's energies favour large dipoles more than r²SCAN's do, so it probably exaggerates differences between layers. The slab's free faces can set its gap. The melt's height is fixed by an assumed volume for each oxide, which the added thickness mostly repeats.", "note": "This is one small glass. Its step scatters from glass to glass by 0.6 to 1.2 V, depending on the layer, so only the mean of many is a prediction. A state's shares are as the DFT code divides it among the atoms, and another division would give other shares.", "zero_of_the_shifts": "The blank only adds HfO₂ to HfO₂, which should shift nothing, yet its vacuum step lies 0.26 ± 0.05 V from that of the stack with no layer, for an unknown cause. So the zero of these shifts is unsure by about that much, and those from the blank were mostly more negative than the measured ones.", "threshold_shift_of_all_cells_V": {"mean": -0.335, "standard_error": 0.097, "cells": 124, "mean_from_the_stack_with_no_layer": -0.058}, "r2SCAN": {"vacuum_step_hafnia_less_silica_eV": -1.365, "slab_gap_eV": 1.782, "highest_filled_state_shares": {"O": 0.59, "Si": 0.02, "Hf": 0.0, "W": 0.0, "P": 0.39}, "lowest_empty_state_shares": {"O": 0.38, "Si": 0.0, "Hf": 0.06, "W": 0.55, "P": 0.0}, "threshold_shift_V": -0.057, "largest_force_left_eV_per_angstrom": 0.108, "dopants": {"P": {"effective_coordination_number": 3.41, "oxygen_bond_angstrom": 1.532, "share_of_its_oxygens_on_Si": 0.29, "share_of_its_oxygens_on_Hf": 0.29}, "W": {"effective_coordination_number": 4.52, "oxygen_bond_angstrom": 1.835, "share_of_its_oxygens_on_Si": 0.0, "share_of_its_oxygens_on_Hf": 0.65}}, "Si_O_Si_bridges": 45, "oxygens_on_one_Si": 6, "O_O_bonds": 1}, "structure_from_the_learned_potentials": {"cell_angstrom": [10.5, 10.5, 31.0], "elements": "O O Si O O O O O O Si Si O Si Si Si O O O Si O O O Si O O O Si Si O O Si O O O Si O Si O O Si O O O O O Si O Si O Si Si O O Si Si Si O O O O O Si O O O O Si Si O O O O Hf Hf O Hf O O Hf O Hf O O Hf Hf O Hf O Hf O O O O O O Hf O O O O O Hf O Hf O O Hf Hf O O Hf O O O O O O O O O Hf O O O O Hf O O Hf Hf Hf O O Hf O Hf Hf O O O O O Hf O O W O O O O W O O O O P W O P O W O O O O P P O O O O O O O", "tags": "100001000111110101000100000111101001000111011101100111001001000100101010111212121111222121222211111122111121212122212122121122121111222222221122111111111111111111111111111111", "positions_angstrom": [[5.237, 4.306, 10.458], [2.27, 1.735, 8.667], [4.449, 5.534, 6.469], [8.019, 7.15, 5.476], [8.524, 3.012, 6.701], [9.338, 5.096, 11.217], [5.318, 6.712, 5.728], [0.569, 9.319, 8.917], [6.514, 10.289, 7.967], [2.828, 0.761, 9.835], [2.115, 8.127, 12.425], [5.614, 8.575, 9.875], [0.264, 2.976, 14.017], [1.638, 0.485, 12.562], [6.81, 8.898, 8.784], [9.404, 3.762, 13.589], [5.598, 1.404, 6.104], [8.314, 9.048, 9.417], [6.651, 0.181, 6.369], [6.735, 7.722, 7.674], [9.37, 0.597, 8.12], [3.2, 0.52, 13.07], [8.494, 4.187, 7.814], [1.124, 5.967, 8.592], [9.398, 8.479, 7.167], [2.342, 7.92, 7.445], [1.857, 1.486, 7.079], [9.922, 3.791, 10.384], [4.21, 1.085, 10.61], [2.172, 7.343, 13.897], [8.522, 4.053, 12.251], [7.057, 4.287, 8.514], [1.687, 4.869, 10.993], [2.818, 5.676, 6.375], [5.484, 4.293, 8.859], [1.535, 4.0, 13.776], [4.62, 2.615, 6.602], [8.17, 0.663, 5.932], [8.886, 5.684, 7.397], [4.578, 7.645, 10.743], [1.223, 9.431, 12.783], [5.596, 6.64, 11.521], [1.88, 10.378, 6.847], [3.632, 8.408, 11.862], [1.087, 3.689, 10.402], [1.889, 6.252, 10.084], [4.791, 5.529, 8.064], [3.126, 3.87, 13.387], [5.625, 1.775, 12.759], [1.972, 9.331, 8.08], [1.638, 6.504, 7.125], [8.954, 2.77, 11.266], [0.655, 1.556, 13.295], [5.527, 5.067, 11.879], [9.27, 1.555, 6.797], [6.573, 7.714, 6.054], [4.246, 4.98, 12.934], [0.367, 1.914, 6.52], [4.869, 4.063, 5.869], [3.244, 2.83, 12.183], [4.868, 2.918, 8.203], [9.285, 6.987, 6.515], [3.149, 9.836, 9.072], [6.972, 4.507, 12.445], [9.59, 3.572, 8.842], [6.321, 9.27, 5.582], [4.166, 1.496, 12.18], [9.541, 9.507, 8.423], [1.644, 0.71, 10.951], [3.066, 2.214, 6.282], [3.44, 6.761, 9.912], [0.346, 6.641, 6.124], [4.808, 4.11, 21.465], [6.717, 1.677, 20.232], [8.201, 8.143, 19.634], [3.146, 0.686, 23.986], [4.926, 8.104, 19.89], [8.396, 9.778, 23.508], [3.321, 6.885, 20.132], [6.644, 7.373, 25.521], [6.548, 6.912, 20.152], [5.34, 9.53, 17.125], [0.555, 2.649, 20.94], [4.947, 9.46, 21.41], [10.145, 5.934, 23.998], [3.142, 4.56, 25.471], [8.399, 3.269, 25.094], [8.473, 0.333, 19.842], [4.897, 8.521, 25.092], [6.76, 5.755, 21.87], [1.397, 7.05, 23.705], [4.894, 1.804, 23.701], [4.896, 7.052, 23.703], [3.144, 9.81, 25.454], [10.432, 8.465, 18.121], [8.484, 9.374, 21.369], [0.995, 0.349, 19.657], [6.326, 0.219, 14.648], [2.233, 3.666, 19.44], [10.258, 8.492, 21.459], [10.144, 7.372, 25.52], [3.146, 5.933, 23.998], [3.097, 0.382, 21.635], [1.493, 4.52, 21.334], [5.413, 0.062, 19.743], [6.659, 0.443, 21.859], [6.645, 5.936, 23.995], [2.876, 1.884, 20.163], [10.15, 2.119, 25.514], [3.052, 3.106, 21.802], [8.396, 8.524, 25.092], [4.947, 5.515, 20.083], [8.401, 4.528, 23.515], [1.4, 1.804, 23.696], [1.391, 9.775, 23.507], [6.649, 3.237, 21.562], [6.648, 9.816, 25.464], [3.182, 8.29, 21.775], [4.901, 9.776, 23.508], [10.15, 4.562, 25.472], [1.53, 9.364, 21.344], [3.146, 2.116, 25.521], [9.973, 0.546, 21.776], [3.383, 6.231, 18.06], [4.891, 4.526, 23.515], [4.895, 3.269, 25.096], [8.618, 2.795, 20.202], [6.646, 4.562, 25.466], [1.744, 5.067, 17.989], [8.327, 4.544, 21.338], [1.603, 9.582, 17.893], [3.16, 5.651, 21.865], [8.394, 7.053, 23.703], [10.148, 0.684, 23.988], [6.646, 2.122, 25.517], [1.396, 8.519, 25.092], [6.646, 0.687, 23.989], [3.148, 7.37, 25.524], [10.145, 9.814, 25.463], [8.397, 1.804, 23.701], [6.185, 2.97, 15.123], [1.497, 5.978, 19.9], [1.398, 3.268, 25.094], [1.396, 4.524, 23.512], [1.348, 7.296, 11.242], [9.978, 1.471, 20.086], [3.677, 3.286, 14.818], [2.043, 8.563, 16.171], [10.187, 2.15, 18.169], [1.074, 0.717, 16.746], [5.092, 6.051, 16.727], [2.22, 8.604, 19.508], [8.224, 5.678, 19.642], [10.136, 5.269, 21.841], [10.342, 2.544, 15.575], [4.853, 3.013, 15.789], [5.077, 0.515, 17.889], [4.776, 2.512, 20.023], [2.424, 7.263, 15.444], [4.429, 1.73, 16.505], [9.261, 7.061, 18.384], [1.736, 6.041, 15.994], [1.666, 3.214, 17.011], [6.228, 5.875, 15.475], [4.732, 4.162, 16.875], [0.591, 2.154, 16.89], [6.796, 1.402, 13.902], [3.973, 7.143, 15.583], [3.241, 0.529, 18.472], [6.092, 6.662, 18.021], [6.693, 8.376, 21.661], [6.579, 1.524, 18.126], [10.319, 5.612, 17.988], [8.361, 7.151, 16.97]]}, "structure_after_r2SCAN": {"cell_angstrom": [10.5, 10.5, 31.0], "elements": "O O Si O O O O O O Si Si O Si Si Si O O O Si O O O Si O O O Si Si O O Si O O O Si O Si O O Si O O O O O Si O Si O Si Si O O Si Si Si O O O O O Si O O O O Si Si O O O O Hf Hf O Hf O O Hf O Hf O O Hf Hf O Hf O Hf O O O O O O Hf O O O O O Hf O Hf O O Hf Hf O O Hf O O O O O O O O O Hf O O O O Hf O O Hf Hf Hf O O Hf O Hf Hf O O O O O Hf O O W O O O O W O O O O P W O P O W O O O O P P O O O O O O O", "tags": "100001000111110101000100000111101001000111011101100111001001000100101010111212121111222121222211111122111121212122212122121122121111222222221122111111111111111111111111111111", "positions_angstrom": [[5.298, 4.328, 10.456], [2.27, 1.735, 8.667], [4.449, 5.534, 6.469], [8.019, 7.15, 5.476], [8.524, 3.012, 6.701], [9.475, 5.136, 11.184], [5.318, 6.712, 5.728], [0.569, 9.319, 8.917], [6.514, 10.289, 7.967], [2.871, 0.766, 9.811], [2.205, 8.171, 12.345], [5.614, 8.615, 9.84], [0.456, 3.042, 13.945], [1.735, 0.502, 12.543], [6.81, 8.898, 8.784], [9.598, 3.853, 13.561], [5.598, 1.404, 6.104], [8.315, 9.045, 9.411], [6.651, 0.181, 6.369], [6.735, 7.722, 7.674], [9.37, 0.597, 8.12], [3.304, 0.556, 13.024], [8.494, 4.187, 7.814], [1.124, 5.967, 8.592], [9.398, 8.479, 7.167], [2.342, 7.92, 7.445], [1.857, 1.486, 7.079], [10.002, 3.81, 10.357], [4.283, 1.058, 10.532], [2.466, 7.358, 13.758], [8.666, 4.115, 12.244], [7.057, 4.287, 8.514], [1.81, 4.849, 10.934], [2.818, 5.676, 6.375], [5.484, 4.293, 8.859], [1.771, 4.0, 13.717], [4.62, 2.615, 6.602], [8.17, 0.663, 5.932], [8.886, 5.684, 7.397], [4.617, 7.661, 10.69], [1.318, 9.451, 12.782], [5.677, 6.691, 11.453], [1.88, 10.378, 6.847], [3.69, 8.499, 11.747], [1.167, 3.696, 10.344], [1.931, 6.257, 10.06], [4.791, 5.529, 8.064], [3.35, 3.871, 13.327], [5.823, 1.565, 12.604], [1.972, 9.331, 8.08], [1.638, 6.504, 7.125], [9.067, 2.811, 11.282], [0.771, 1.604, 13.237], [5.658, 5.125, 11.836], [9.27, 1.555, 6.797], [6.573, 7.714, 6.054], [4.404, 5.045, 12.912], [0.367, 1.914, 6.52], [4.869, 4.063, 5.869], [3.512, 2.86, 12.108], [4.868, 2.918, 8.203], [9.285, 6.987, 6.515], [3.149, 9.836, 9.072], [7.113, 4.578, 12.373], [9.59, 3.572, 8.842], [6.321, 9.27, 5.582], [4.313, 1.454, 12.101], [9.541, 9.507, 8.423], [1.71, 0.724, 10.939], [3.066, 2.214, 6.282], [3.483, 6.752, 9.89], [0.346, 6.641, 6.124], [5.445, 4.161, 21.181], [7.337, 1.71, 19.968], [8.776, 8.197, 19.335], [3.782, 0.698, 23.714], [5.531, 8.152, 19.62], [9.032, 9.79, 23.235], [3.924, 6.934, 19.859], [7.281, 7.384, 25.248], [7.148, 6.946, 19.864], [5.947, 9.522, 16.891], [1.164, 2.688, 20.773], [5.558, 9.484, 21.142], [10.782, 5.945, 23.725], [3.778, 4.571, 25.199], [9.035, 3.281, 24.821], [9.112, 0.367, 19.601], [5.533, 8.532, 24.819], [7.363, 5.777, 21.593], [2.033, 7.062, 23.433], [5.53, 1.816, 23.428], [5.532, 7.064, 23.43], [3.78, 9.822, 25.182], [11.027, 8.533, 17.866], [9.092, 9.384, 21.095], [1.628, 0.416, 19.42], [6.822, 0.235, 14.524], [2.801, 3.663, 19.18], [10.87, 8.507, 21.153], [10.78, 7.384, 25.248], [3.782, 5.945, 23.725], [3.728, 0.418, 21.372], [2.117, 4.55, 21.08], [6.008, 0.113, 19.493], [7.294, 0.466, 21.588], [7.281, 5.948, 23.722], [3.53, 1.921, 19.907], [10.786, 2.131, 25.242], [3.698, 3.143, 21.529], [9.032, 8.535, 24.82], [5.555, 5.559, 19.794], [9.037, 4.54, 23.242], [2.036, 1.815, 23.423], [2.027, 9.787, 23.235], [7.27, 3.269, 21.285], [7.284, 9.827, 25.191], [3.788, 8.327, 21.508], [5.537, 9.788, 23.236], [10.787, 4.574, 25.199], [2.136, 9.412, 21.079], [3.782, 2.128, 25.248], [10.626, 0.538, 21.54], [3.961, 6.29, 17.797], [5.527, 4.538, 23.242], [5.531, 3.281, 24.823], [9.238, 2.826, 19.99], [7.282, 4.574, 25.193], [2.315, 5.109, 17.755], [8.948, 4.597, 21.062], [2.201, 9.666, 17.651], [3.794, 5.685, 21.594], [9.03, 7.064, 23.431], [10.784, 0.696, 23.715], [7.282, 2.134, 25.244], [2.032, 8.531, 24.82], [7.282, 0.698, 23.716], [3.784, 7.382, 25.251], [10.781, 9.825, 25.19], [9.033, 1.815, 23.428], [6.554, 3.066, 14.767], [2.113, 6.002, 19.646], [2.035, 3.28, 24.821], [2.032, 4.536, 23.24], [1.4, 7.311, 11.212], [10.604, 1.518, 19.894], [4.0, 3.228, 14.687], [2.618, 8.598, 15.977], [10.754, 2.199, 18.023], [1.579, 0.789, 16.502], [5.638, 6.112, 16.446], [2.814, 8.652, 19.242], [8.821, 5.727, 19.377], [10.76, 5.306, 21.575], [10.649, 2.622, 15.522], [5.287, 3.06, 15.536], [5.699, 0.527, 17.629], [5.411, 2.582, 19.717], [2.912, 7.286, 15.245], [5.008, 1.766, 16.296], [9.854, 7.138, 18.09], [2.247, 6.061, 15.816], [2.147, 3.273, 16.748], [6.743, 5.922, 15.17], [5.202, 4.24, 16.593], [1.075, 2.21, 16.703], [7.132, 1.335, 13.596], [4.459, 7.128, 15.268], [3.858, 0.548, 18.209], [6.672, 6.709, 17.72], [7.305, 8.394, 21.39], [7.215, 1.514, 17.86], [10.894, 5.663, 17.763], [8.974, 7.218, 16.661]]}, "run_times": ["melt and quench of 2 cells with the learned potential PET-MAD, 64 runs (174 atoms): 2,220 to 6,675 s each on 4 vCPUs (AMD EPYC, Intel Xeon).", "r²SCAN relaxation, 128 runs (174 atoms): 137 to 687 s each on 16 vCPUs (AMD EPYC, Intel Xeon).", "HSE06 single point, 4 runs (174 atoms): 412 to 804 s each on 16 vCPUs (AMD EPYC, Intel Xeon)."]}